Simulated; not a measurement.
{"formula": "YMgCo4", "space_group": "F-43m", "property": "magnetic ground state among collinear orders", "method": {"name": "r²SCAN", "program": "dft", "known_error": "On metals of V to Ni other than oxides and halides in our tests, it told rightly whether a magnet has a net moment or is an antiferromagnet in 82 of 96, made strong magnets' net moments 14% too large on average, and gave moments to 13 of 22 that have no magnetic order. Its competing phases and elements may have used any of our builds. Put on one zero, their energies agreed within 0.13 meV per atom in nine of ten, but about one magnetic run in fifty ended in another state."}, "notes": ["The moments are spins alone, and a site's is that within a sphere whose radius is about 0.4 of its atom's shortest bond.", "Moments that are too large can reverse the polarisation's sign, as they do in iron.", "r²SCAN puts the magnetic metals Cr, Fe and Co too low in energy beside many of their compounds, so one that has been made can seem unstable, most of all where that element is among its competing phases.", "In our tests r²SCAN made most magnetic metals' net moments too large, a few by over half. A weak moment can be several times too large, and even a large one may not be real."], "caution": "Some of these results are doubtful; see the notes after them.", "structure": {"cell": {"a": 7.02}, "sites": [["Y", "4a", 0, 0, 0], ["Mg", "4c", 0.25, 0.25, 0.25], ["Co", "16e", 0.6251, 0.6251, 0.6251]], "relaxed_in": "r²SCAN", "starting_structure": "a calculated one from the Open Quantum Materials Database"}, "values": {"magnetic_order": "ferromagnetic", "kind_of_order_is_decided_in_this_method": true, "net_moment_μB_per_formula_unit": 5.57, "magnetisation_T": 0.75, "site_moments_μB": {"Y": -0.29, "Mg": -0.11, "Co": 1.72}, "spin_polarisation_at_fermi_level_percent": -65, "list_of_orders": [{"order": "parallel spins", "energy_meV_per_magnetic_atom": 0}, {"order": "spins opposed in 1/4 of the Co–Co pairs at 2.48 Å and half at 4.30 Å", "energy_meV_per_magnetic_atom": 73}, {"order": "spins opposed in 1/3 of the Co–Co pairs at 2.48 Å and 2/3 at 4.30 Å", "energy_meV_per_magnetic_atom": 99}, {"order": "spins opposed in 2/3 of the Co–Co pairs at 2.48 Å and 1/3 at 4.30 Å", "energy_meV_per_magnetic_atom": 225}]}, "measured": ["Measured: ordered moment 1 μB (for Co, spontaneous magnetization per Co atom)."], "ground_state": {"method": "r²SCAN", "program": "dft", "energy_above_hull_meV_per_atom": 24}, "notes_on_the_results": {"notes": ["By their coarse meshes of k-points, the list's energies can be several meV off.", "The polarisation is averaged over about 0.1 eV, and is negative since it favours the minority spin.", "The opposed moments on Y are too small to count in the order's name, and over 0.5 μB they would make it ferrimagnetic.", "This is the lowest state found from eight collinear starts. The list's distances and energies, per Co, are from rougher runs with fewer k-points, on the structure relaxed from parallel spins. With the two compared states relaxed and with the full k-points, the best other state lies 64 meV per Co higher. The list leaves out further states, from +97 up."]}}